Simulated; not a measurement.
{"series": "Mo(110) | about 7.5 Cl atoms per nm² | another conductor", "what_changes": "that conductor, and with it the match of the lattices", "about": "These values are gathered from the members' own records, and the series may have further members that aren't given here. A pair of members is compared in the methods that have both. The methods disagree on it if two put it in opposite orders, each by more than any stated margin, and it's otherwise too close to tell if one is within that margin. Signs are counted likewise. A percentage is null where the mean size is within the margin. Agreement between methods doesn't show that they're right.", "quantities": [{"quantity": "the specific resistance at 300 K, in fΩ m²", "methods_and_checks": ["Landauer transmission at zero bias between perfect leads, by plane-wave DFT, with every method on one structure. The value is 1/G − (1/G₁ + 1/G₂)/2, where G₁ and G₂ are the ballistic conductances of the two leads alone. A join with foreign atoms is in the lowest form that was found with the conductors' faces free to rearrange, and not as a process would leave it. Leads of one conductor are aligned or twinned, so their clean join has no ordinary grain boundary and little or no resistance, whereas two conductors' has its own. Its values can differ twofold between nearly tied forms, or between repeats. This method missed its lab check. On sharp joins of 27 pairs of elemental metals, the main method differed from the resistances measured in cold, mostly sputtered multilayers by a factor of 1.8 on average, with 16 too high, and several off by over threefold. A magnet counted by a quarter of the sum of its two spins' resistances. Without the 4 pairs that mix most in those samples the mean factor was 1.6. Where two pairs' measurements differ by over 75%, it ordered them rightly 83% of the time. Through a layer of h-BN it was many orders of magnitude under the one measurement, whose transferred sheet may not have been in clean contact. We found no usable measurement for a conducting liner, a residue or a compound's join."], "members": [{"member": "Cu(111)", "note": "It has 7.8 per nm². 11:14 cells of Mo:Cu, with their closest rows 4° apart and strains of up to 1.7%. From the bottom up, the repeat's layers of atoms around the Cl are 11 Mo / 11 Mo / 7 Cu + 3 Cl / 8 Cu + 3 Cl (over 0.6 Å) / 14 Cu / 14 Cu, with 2.2, 2.1, 2.2, 2.1 and 2.1 Å between their mean heights. The plane there that the fewest bonds between the leads' atoms cross has 67% as many as in the lower crystal, counting a bond as fading from 2.77 to 3.09 Å. Other forms, in r²SCAN: 2.05 (0.00 J/m² higher) and 2.04 (0.01 J/m² higher).", "r²SCAN": 2.02, "PBEsol": 1.93, "LAK": 2.11}, {"member": "C54 TiSi2(001)", "note": "It has 7.7 per nm². 4:11 cells of TiSi2:Mo, with their closest rows 13° apart and strains of up to 2.0%. From the bottom up, the repeat's layers of atoms around the Cl are 8 Si + 4 Ti / 3 Cl + 3 Mo + 2 Si + 2 Ti / 1 Cl / 6 Si + 2 Cl + 2 Ti (over 0.8 Å) / 11 Mo / 11 Mo, with 2.3, 1.0, 1.4, 2.1 and 2.2 Å between their mean heights. The plane there that the fewest bonds between the leads' atoms cross has 49% as many as in the lower crystal, counting a bond as fading from 2.8 to 3.12 Å. Other forms, in r²SCAN: 3.44 (0.05 J/m² higher) and 3.68 (0.08 J/m² higher).", "r²SCAN": 3.42, "PBEsol": 3.24, "LAK": 3.54}, {"member": "Mo(110)", "note": "It has 7.1 per nm². From the bottom up, the repeat's layers of atoms around the Cl are 8 Mo / 8 Mo / 4 Cl + 4 Mo (over 0.9 Å) / 8 Mo / 8 Mo, with 2.2, 2.4, 2.4 and 2.2 Å between their mean heights. The plane there that the fewest bonds between the leads' atoms cross has 41% as many as in the lower crystal, counting a bond as fading from 2.81 to 3.14 Å. Other forms, in r²SCAN: 1.2 (0.01 J/m² higher) and 1.25 (0.09 J/m² higher).", "r²SCAN": 1.2, "PBEsol": 1.11, "LAK": 1.31}, {"member": "NiAl(110)", "note": "It has 7.5 per nm². 9:6 cells of Mo:NiAl, with their closest rows 16° apart and strains of up to 2.5%. From the bottom up, the repeat's layers of atoms around the Cl are 9 Mo / 9 Mo / 5 Cl + 1 Al + 1 Ni (over 0.6 Å) / 6 Al + 6 Ni, with 2.1, 2.0 and 2.7 Å between their mean heights. The plane there that the fewest bonds between the leads' atoms cross has 19% as many as in the lower crystal, counting a bond as fading from 2.79 to 3.12 Å. Other forms, in r²SCAN: 2.89 (0.04 J/m² higher) and 4.21 (0.05 J/m² higher).", "r²SCAN": 3.01, "PBEsol": 2.7, "LAK": 3.28}, {"member": "Ru(0001)", "note": "It has 7.2 per nm². 14:15 cells of Mo:Ru, with their closest rows 11° apart and strains of up to 1.4%. From the bottom up, the repeat's layers of atoms around the Cl are 14 Mo / 14 Mo / 9 Mo + 2 Cl / 3 Cl / 6 Mo + 3 Ru + 2 Cl (over 0.8 Å) / 15 Ru / 15 Ru, with 2.2, 2.2, 1.2, 1.3, 2.2 and 2.1 Å between their mean heights. The plane there that the fewest bonds between the leads' atoms cross has 47% as many as in the lower crystal, counting a bond as fading from 2.77 to 3.1 Å. Other forms, in r²SCAN: 1.35 (0.05 J/m² higher) and 1.45 (0.05 J/m² higher).", "r²SCAN": 1.59, "PBEsol": 1.52, "LAK": 1.68}, {"member": "W(110)", "note": "It has 7.1 per nm². 8:8 cells of Mo:W, with their closest rows 0° apart and strains of up to 0.3%. From the bottom up, the repeat's layers of atoms around the Cl are 8 Mo / 4 Cl + 4 Mo / 7 Mo + 1 W, with 2.3 and 2.3 Å between their mean heights. The plane there that the fewest bonds between the leads' atoms cross has 46% as many as in the lower crystal, counting a bond as fading from 2.82 to 3.15 Å. Other forms, in r²SCAN: 1.5 (0.01 J/m² higher) and 1.53 (0.02 J/m² higher).", "r²SCAN": 1.9, "PBEsol": 1.7, "LAK": 2.19, "PBEsol+SOC": 1.85}], "agreement": {"margin": 0.02, "all methods": {"on_each_member's_sign": {"agree": 6, "disagree": 0}, "on_each_pair's_order": {"agree": 14, "disagree": 1}}, "PBEsol against r²SCAN": {"on_each_member's_sign": {"agree": 6, "disagree": 0}, "on_each_pair's_order": {"agree": 15, "disagree": 0}, "mean_difference": -0.157, "mean_absolute_difference_as_percent_of_the_mean_size": 7.2, "mean_absolute_difference_in_changes_between_members_as_percent_of_their_mean_size": 10.5}, "LAK against r²SCAN": {"on_each_member's_sign": {"agree": 6, "disagree": 0}, "on_each_pair's_order": {"agree": 14, "disagree": 1}, "mean_difference": 0.162, "mean_absolute_difference_as_percent_of_the_mean_size": 7.4, "mean_absolute_difference_in_changes_between_members_as_percent_of_their_mean_size": 10.0}}}, {"quantity": "the least work of separation that was found, with the foreign atoms free to take either face, in J/m²", "methods_and_checks": ["Plane-wave DFT, at 0 K, with the other methods as single points. A join with foreign atoms is in the lowest form that was found with the conductors' faces free to rearrange, and not as a process would leave it. Leads of one conductor are aligned or twinned, so their clean join has no ordinary grain boundary and little or no resistance, whereas two conductors' has its own. Its values can differ twofold between nearly tied forms, or between repeats. The work of separation is the least that was found for a cut at the join, with the foreign atoms free to take any place on either face, so a fast crack may need more. The leads' atoms only relax after each such move, though that can rebuild a face. None comes from or goes to the bulk on parting, so the faces keep any vacancies of the join. Works of adhesion missed our lab check, on 12 similar pairs, nearly all with Cu. Clean cells at 0 K differed from the measurements, most of which were made hot, by 99% of their size on average (10 too high)."], "members": [{"member": "Cu(111)", "note": "It has 7.8 per nm². 11:14 cells of Mo:Cu, with their closest rows 4° apart and strains of up to 1.7%. From the bottom up, the repeat's layers of atoms around the Cl are 11 Mo / 11 Mo / 7 Cu + 3 Cl / 8 Cu + 3 Cl (over 0.6 Å) / 14 Cu / 14 Cu, with 2.2, 2.1, 2.2, 2.1 and 2.1 Å between their mean heights. The plane there that the fewest bonds between the leads' atoms cross has 67% as many as in the lower crystal, counting a bond as fading from 2.77 to 3.09 Å.", "r²SCAN": 1.1, "PBEsol": 1.25, "RPBE": 0.43}, {"member": "C54 TiSi2(001)", "note": "It has 7.7 per nm². 4:11 cells of TiSi2:Mo, with their closest rows 13° apart and strains of up to 2.0%. From the bottom up, the repeat's layers of atoms around the Cl are 8 Si + 4 Ti / 3 Cl + 3 Mo + 2 Si + 2 Ti / 1 Cl / 6 Si + 2 Cl + 2 Ti (over 0.8 Å) / 11 Mo / 11 Mo, with 2.3, 1.0, 1.4, 2.1 and 2.2 Å between their mean heights. The plane there that the fewest bonds between the leads' atoms cross has 49% as many as in the lower crystal, counting a bond as fading from 2.8 to 3.12 Å. On parting, 3 Si + 1 Ti of the leads moved by over 1 Å (up to 3.2), and the work includes whatever that rebuilding gains.", "r²SCAN": 0.86, "PBEsol": 1.21, "RPBE": 0.4}, {"member": "Mo(110)", "note": "It has 7.1 per nm². From the bottom up, the repeat's layers of atoms around the Cl are 8 Mo / 8 Mo / 4 Cl + 4 Mo (over 0.9 Å) / 8 Mo / 8 Mo, with 2.2, 2.4, 2.4 and 2.2 Å between their mean heights. The plane there that the fewest bonds between the leads' atoms cross has 41% as many as in the lower crystal, counting a bond as fading from 2.81 to 3.14 Å.", "r²SCAN": 1.37, "PBEsol": 1.81, "RPBE": 0.74}, {"member": "NiAl(110)", "note": "It has 7.5 per nm². 9:6 cells of Mo:NiAl, with their closest rows 16° apart and strains of up to 2.5%. From the bottom up, the repeat's layers of atoms around the Cl are 9 Mo / 9 Mo / 5 Cl + 1 Al + 1 Ni (over 0.6 Å) / 6 Al + 6 Ni, with 2.1, 2.0 and 2.7 Å between their mean heights. The plane there that the fewest bonds between the leads' atoms cross has 19% as many as in the lower crystal, counting a bond as fading from 2.79 to 3.12 Å. A small or negative work, as in RPBE, is unsure, since these methods have no long-range dispersion and only r²SCAN relaxed the gap. A negative one can mean that the rearranged halves lie lower, or that the faces repel at that gap in that method.", "r²SCAN": 0.26, "PBEsol": 0.44, "RPBE": -0.1}, {"member": "Ru(0001)", "note": "It has 7.2 per nm². 14:15 cells of Mo:Ru, with their closest rows 11° apart and strains of up to 1.4%. From the bottom up, the repeat's layers of atoms around the Cl are 14 Mo / 14 Mo / 9 Mo + 2 Cl / 3 Cl / 6 Mo + 3 Ru + 2 Cl (over 0.8 Å) / 15 Ru / 15 Ru, with 2.2, 2.2, 1.2, 1.3, 2.2 and 2.1 Å between their mean heights. The plane there that the fewest bonds between the leads' atoms cross has 47% as many as in the lower crystal, counting a bond as fading from 2.77 to 3.1 Å.", "r²SCAN": 2.04, "PBEsol": 2.33, "RPBE": 1.4}, {"member": "W(110)", "note": "It has 7.1 per nm². 8:8 cells of Mo:W, with their closest rows 0° apart and strains of up to 0.3%. From the bottom up, the repeat's layers of atoms around the Cl are 8 Mo / 4 Cl + 4 Mo / 7 Mo + 1 W, with 2.3 and 2.3 Å between their mean heights. The plane there that the fewest bonds between the leads' atoms cross has 46% as many as in the lower crystal, counting a bond as fading from 2.82 to 3.15 Å.", "r²SCAN": 1.43, "PBEsol": 1.9, "RPBE": 0.79}], "agreement": {"margin": 0.05, "all methods": {"on_each_member's_sign": {"agree": 5, "disagree": 1}, "on_each_pair's_order": {"agree": 13, "disagree": 0, "too_close_to_tell": 2}}, "PBEsol against r²SCAN": {"on_each_member's_sign": {"agree": 6, "disagree": 0}, "on_each_pair's_order": {"agree": 14, "disagree": 0, "too_close_to_tell": 1}, "mean_difference": 0.313, "mean_absolute_difference_as_percent_of_the_mean_size": 26.6, "mean_absolute_difference_in_changes_between_members_as_percent_of_their_mean_size": 22.4}, "RPBE against r²SCAN": {"on_each_member's_sign": {"agree": 5, "disagree": 1}, "on_each_pair's_order": {"agree": 13, "disagree": 0, "too_close_to_tell": 2}, "mean_difference": -0.567, "mean_absolute_difference_as_percent_of_the_mean_size": 48.2, "mean_absolute_difference_in_changes_between_members_as_percent_of_their_mean_size": 19.3}}}]}